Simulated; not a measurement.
{"material": "amorphous SiO₂/largely crystalline HfO₂ with an oxide layer of 50% Pa and 50% Ta, at 3.6×10¹⁴ cations/cm²", "family": "thinner and thicker dipole layers between amorphous silica and largely crystalline hafnia", "design": {"dopant": "Ta", "codopant": "Pa", "share": 50, "cations": 4}, "added_cations_1e14_per_cm2": {"Pa": 1.81, "Ta": 1.81}, "method": "Learned potentials made this structure. NEP89 quenched the two films, and PET-MAD relaxed them, and then, with every mass set to 25 u, melted the middle of the stack at 5000 K, held it at 3200 K for 4.5 ps, cooled it to 1400 K in 9 ps and then to 100 K, and relaxed it. r²SCAN at 500 eV (PAW, Γ point, dipole correction) then relaxed it for up to 12 steps, towards 0.12 eV/Å. Atoms tagged 0 stayed where the potentials put them, and those tagged 2 moved as one body. The undoped stacks' and crystalline oxides' values were calculated beforehand in the DFT code, with the same PAW files. A threshold shift is the vacuum step of a blank, which is the same stack with a layer of HfO₂, less this stack's. The blank's layer has as many cations as this one. What HSE06 adds to the blank is taken from a blank with eight. No cell was tested for whether bonds still join the silica to the hafnia.", "check_against_measurements": "At this dose the method failed its check. With La, Al and Y, mean shifts from the blank were 0.165 V off, where predicting no shift gives 0.166, though the three came out in the measured order. From the stack with no layer, which wasn't the check's zero, they were 0.05 V off. The measured values were interpolated or scaled from other doses, and the other elements and quantities are unchecked at this one. No measured shift was compared for Pa. Measured with Ta alone, in other stacks: about +0.1 V from a cap of unknown dose (Sato et al., VLSI Symposium 2008).", "limits": "There is no silicon channel, gate metal or fixed charge, and the layer was put at the interface by hand. The potentials have no explicit long-range electrostatics. PET-MAD's energies favour large dipoles more than r²SCAN's do, so it probably exaggerates differences between layers. The slab's free faces can set its gap. The melt's height is fixed by an assumed volume for each oxide, which the added thickness mostly repeats.", "note": "This is one small glass. Its step scatters from glass to glass by 0.6 to 1.2 V, depending on the layer, so only the mean of many is a prediction. A state's shares are as the DFT code divides it among the atoms, and another division would give other shares.", "zero_of_the_shifts": "The blank only adds HfO₂ to HfO₂, which should shift nothing, yet its vacuum step lies 0.21 ± 0.05 V from that of the stack with no layer, for an unknown cause. So the zero of these shifts is unsure by about that much, and those from the blank were mostly more negative than the measured ones.", "threshold_shift_of_all_cells_V": {"mean": -0.216, "standard_error": 0.064, "cells": 125, "mean_from_the_stack_with_no_layer": -0.003}, "r2SCAN": {"vacuum_step_hafnia_less_silica_eV": -0.716, "slab_gap_eV": 2.554, "highest_filled_state_shares": {"O": 0.95, "Si": 0.02, "Hf": 0.02, "Ta": 0.0, "Pa": 0.0}, "lowest_empty_state_shares": {"O": 0.1, "Si": 0.0, "Hf": 0.0, "Ta": 0.0, "Pa": 0.89}, "threshold_shift_V": -1.076, "largest_force_left_eV_per_angstrom": 0.134, "dopants": {"Pa": {"effective_coordination_number": 6.19, "oxygen_bond_angstrom": 2.228, "share_of_its_oxygens_on_Si": 0.33, "share_of_its_oxygens_on_Hf": 0.58}, "Ta": {"effective_coordination_number": 4.89, "oxygen_bond_angstrom": 1.931, "share_of_its_oxygens_on_Si": 0.6, "share_of_its_oxygens_on_Hf": 0.3}}, "Si_O_Si_bridges": 40, "oxygens_on_one_Si": 15, "O_O_bonds": 0}, "structure_from_the_learned_potentials": {"cell_angstrom": [10.5, 10.5, 28.0], "elements": "O Si O O O O O O O O O O O Si Si Si O O Si Si O O O O Si Si O Si Si O Si O Si O O O O Si O Si Si O O O Si O O O O O Si O O O O O O O Si O Si O Si O O Si Si Si Si O O O O Hf O O O Hf O O O Hf O O Hf O O Hf Hf O O Hf O O O O Hf O O O O Hf Hf O Hf O Hf Hf O Hf O O O Hf O O Hf O O Hf O O O Hf Hf O Hf O O O O Hf Hf O O Hf O O O O O Hf O O O O O O O O O Ta Pa Pa O O O Ta", "tags": "10011000111011110011001000001110011011000111110101101001111000011100110012112122211122112221111112212122222121121222112122112111221221122111222111111111111111", "positions_angstrom": [[7.66, 8.958, 15.433], [8.002, 7.991, 5.991], [7.133, 3.147, 7.362], [8.371, 4.372, 9.163], [1.933, 6.502, 10.88], [8.863, 3.274, 5.454], [6.727, 7.056, 5.604], [1.797, 2.548, 8.441], [0.343, 6.491, 12.86], [3.981, 8.278, 15.392], [1.762, 8.835, 9.064], [3.029, 1.208, 6.527], [8.128, 7.747, 13.201], [5.143, 2.488, 13.31], [0.837, 2.722, 11.991], [9.146, 9.8, 15.371], [7.755, 9.486, 5.329], [6.931, 1.698, 5.105], [5.108, 4.689, 11.448], [2.246, 10.458, 11.879], [6.109, 5.636, 7.737], [7.339, 0.576, 7.465], [1.962, 1.547, 11.98], [2.779, 5.827, 8.342], [5.842, 5.8, 6.15], [6.678, 1.872, 8.232], [9.803, 2.257, 7.91], [6.895, 0.259, 5.906], [3.336, 9.187, 9.373], [4.464, 3.451, 14.482], [1.672, 5.769, 12.32], [10.271, 7.116, 8.122], [10.006, 3.238, 6.591], [3.335, 10.185, 10.66], [6.422, 4.618, 10.35], [5.298, 10.439, 5.909], [4.044, 5.197, 10.402], [7.788, 3.455, 10.399], [10.113, 4.796, 7.037], [2.876, 5.554, 6.743], [8.895, 7.682, 8.78], [7.16, 2.095, 9.759], [0.112, 2.646, 10.5], [7.774, 6.791, 9.529], [6.9, 8.211, 14.151], [0.881, 9.679, 11.428], [8.03, 8.326, 7.575], [5.43, 5.617, 12.69], [1.516, 6.285, 6.158], [9.037, 0.665, 14.606], [0.482, 9.466, 9.881], [4.183, 9.732, 8.074], [8.382, 3.48, 11.822], [0.881, 2.665, 5.942], [4.234, 6.1, 6.019], [9.547, 8.72, 9.829], [2.819, 5.98, 13.466], [2.641, 9.781, 13.293], [3.135, 6.365, 9.81], [3.01, 3.944, 6.549], [10.464, 6.344, 6.698], [6.355, 4.455, 5.334], [4.367, 0.51, 7.112], [1.533, 4.179, 12.075], [0.331, 0.396, 9.176], [7.118, 5.426, 9.013], [2.219, 2.569, 6.861], [7.271, 3.165, 5.749], [0.402, 1.979, 9.064], [3.993, 7.741, 9.718], [9.401, 7.14, 5.692], [5.075, 1.674, 8.015], [3.873, 7.138, 19.197], [9.19, 10.0, 22.467], [1.986, 1.803, 17.223], [9.368, 4.413, 17.245], [5.689, 8.536, 21.074], [9.182, 5.822, 18.725], [2.19, 0.759, 20.887], [2.19, 3.284, 21.076], [7.44, 0.793, 22.843], [7.348, 8.432, 17.59], [0.402, 9.809, 18.993], [9.364, 1.892, 17.372], [7.439, 7.417, 21.364], [3.938, 6.044, 22.835], [3.97, 0.738, 15.779], [0.466, 3.191, 17.701], [2.19, 10.001, 22.468], [3.941, 8.852, 22.895], [9.188, 0.753, 20.884], [5.674, 0.573, 18.752], [7.501, 1.887, 19.224], [7.507, 9.878, 18.981], [5.69, 7.219, 17.391], [7.484, 7.153, 19.243], [7.717, 3.089, 17.461], [3.94, 0.794, 22.839], [2.19, 8.534, 21.076], [5.816, 2.118, 17.32], [5.69, 6.01, 20.882], [2.232, 5.722, 18.724], [3.939, 2.169, 21.368], [9.189, 3.279, 21.079], [5.69, 4.753, 22.464], [7.436, 3.603, 22.894], [3.938, 7.42, 21.365], [9.477, 6.71, 14.154], [7.438, 8.851, 22.89], [3.914, 8.476, 17.493], [3.907, 1.858, 19.103], [0.441, 3.6, 22.894], [7.284, 4.687, 18.656], [5.69, 10.002, 22.467], [9.191, 8.53, 21.076], [0.437, 6.042, 22.844], [9.237, 0.507, 18.82], [2.141, 7.064, 17.218], [9.193, 6.003, 20.883], [2.189, 0.454, 18.765], [2.184, 6.008, 20.885], [3.94, 3.603, 22.893], [0.521, 4.624, 19.106], [0.492, 8.373, 17.478], [0.439, 7.414, 21.369], [6.75, 2.384, 13.351], [5.563, 5.753, 18.74], [2.106, 4.308, 16.987], [0.44, 8.85, 22.895], [7.439, 6.044, 22.835], [3.929, 4.561, 18.845], [2.189, 4.752, 22.467], [7.438, 2.166, 21.369], [0.4, 7.152, 19.161], [5.036, 4.853, 16.593], [0.44, 2.165, 21.368], [5.689, 3.286, 21.073], [5.772, 9.192, 13.62], [9.13, 7.185, 17.22], [7.76, 3.04, 15.531], [5.692, 0.76, 20.886], [9.19, 4.751, 22.467], [0.437, 0.791, 22.839], [2.14, 9.567, 17.226], [10.353, 2.536, 13.241], [5.695, 9.682, 17.27], [4.568, 1.01, 13.232], [4.812, 3.184, 11.856], [0.479, 1.882, 19.296], [10.209, 8.521, 15.132], [9.285, 9.8, 17.045], [8.525, 2.915, 13.841], [4.543, 5.832, 14.693], [3.867, 2.948, 16.945], [6.393, 6.81, 14.821], [8.918, 4.809, 14.121], [3.933, 9.876, 19.024], [4.158, 10.02, 14.419]]}, "structure_after_r2SCAN": {"cell_angstrom": [10.5, 10.5, 28.0], "elements": "O Si O O O O O O O O O O O Si Si Si O O Si Si O O O O Si Si O Si Si O Si O Si O O O O Si O Si Si O O O Si O O O O O Si O O O O O O O Si O Si O Si O O Si Si Si Si O O O O Hf O O O Hf O O O Hf O O Hf O O Hf Hf O O Hf O O O O Hf O O O O Hf Hf O Hf O Hf Hf O Hf O O O Hf O O Hf O O Hf O O O Hf Hf O Hf O O O O Hf Hf O O Hf O O O O O Hf O O O O O O O O O Ta Pa Pa O O O Ta", "tags": "10011000111011110011001000001110011011000111110101101001111000011100110012112122211122112221111112212122222121121222112122112111221221122111222111111111111111", "positions_angstrom": [[7.808, 8.837, 15.0], [8.002, 7.991, 5.991], [7.133, 3.147, 7.362], [8.414, 4.392, 9.101], [1.961, 6.453, 10.96], [8.863, 3.274, 5.454], [6.727, 7.056, 5.604], [1.797, 2.548, 8.441], [0.562, 6.182, 13.232], [4.204, 7.946, 15.036], [1.78, 8.74, 9.061], [3.029, 1.208, 6.527], [8.416, 7.49, 12.911], [5.246, 2.253, 13.059], [0.974, 2.628, 11.956], [9.283, 9.668, 15.039], [7.755, 9.486, 5.329], [6.931, 1.698, 5.105], [5.133, 4.529, 11.363], [2.298, 10.4, 11.819], [6.109, 5.636, 7.737], [7.339, 0.576, 7.465], [2.124, 1.484, 12.044], [2.779, 5.827, 8.342], [5.842, 5.8, 6.15], [6.678, 1.872, 8.232], [9.803, 2.257, 7.91], [6.895, 0.259, 5.906], [3.35, 9.129, 9.342], [4.59, 3.096, 14.318], [1.799, 5.632, 12.387], [10.271, 7.116, 8.122], [10.006, 3.238, 6.591], [3.361, 10.158, 10.591], [6.45, 4.527, 10.277], [5.298, 10.439, 5.909], [4.086, 5.182, 10.393], [7.865, 3.439, 10.32], [10.113, 4.796, 7.037], [2.876, 5.554, 6.743], [8.895, 7.682, 8.78], [7.222, 2.068, 9.733], [0.216, 2.44, 10.507], [7.773, 6.784, 9.526], [7.132, 7.994, 13.736], [0.881, 9.752, 11.347], [8.03, 8.326, 7.575], [5.64, 5.336, 12.634], [1.516, 6.285, 6.158], [9.129, 0.549, 14.308], [0.499, 9.445, 9.813], [4.183, 9.732, 8.074], [8.583, 3.45, 11.68], [0.881, 2.665, 5.942], [4.234, 6.1, 6.019], [9.547, 8.728, 9.817], [3.112, 5.772, 13.358], [2.729, 9.588, 13.155], [3.129, 6.332, 9.834], [3.01, 3.944, 6.549], [10.464, 6.344, 6.698], [6.355, 4.455, 5.334], [4.367, 0.51, 7.112], [1.674, 4.075, 11.973], [0.39, 0.309, 8.975], [7.137, 5.417, 8.991], [2.219, 2.569, 6.861], [7.271, 3.165, 5.749], [0.427, 1.9, 9.019], [4.008, 7.697, 9.722], [9.401, 7.14, 5.692], [5.075, 1.674, 8.015], [3.995, 6.817, 18.813], [9.308, 9.682, 22.064], [2.103, 1.512, 16.834], [9.474, 4.093, 16.863], [5.808, 8.219, 20.671], [9.315, 5.541, 18.284], [2.308, 0.442, 20.484], [2.309, 2.967, 20.672], [7.559, 0.476, 22.44], [7.458, 8.17, 17.149], [0.528, 9.519, 18.539], [9.464, 1.599, 16.996], [7.557, 7.1, 20.96], [4.056, 5.726, 22.432], [4.146, 0.434, 15.491], [0.586, 2.893, 17.319], [2.309, 9.684, 22.065], [4.059, 8.534, 22.492], [9.306, 0.436, 20.481], [5.799, 0.253, 18.376], [7.622, 1.565, 18.848], [7.592, 9.565, 18.603], [5.772, 6.906, 16.991], [7.688, 6.89, 18.765], [7.813, 2.794, 17.134], [4.059, 0.476, 22.435], [2.308, 8.217, 20.673], [5.914, 1.817, 17.026], [5.809, 5.693, 20.479], [2.338, 5.41, 18.322], [4.058, 1.851, 20.965], [9.308, 2.962, 20.676], [5.808, 4.435, 22.061], [7.555, 3.286, 22.49], [4.057, 7.102, 20.962], [9.454, 6.439, 14.267], [7.557, 8.534, 22.487], [4.03, 8.171, 17.174], [3.995, 1.543, 18.689], [0.56, 3.283, 22.49], [7.417, 4.399, 18.318], [5.809, 9.685, 22.064], [9.31, 8.213, 20.672], [0.556, 5.724, 22.44], [9.338, 0.209, 18.438], [2.308, 6.785, 16.827], [9.312, 5.686, 20.48], [2.299, 0.166, 18.368], [2.302, 5.69, 20.482], [4.059, 3.285, 22.49], [0.621, 4.329, 18.722], [0.648, 8.139, 16.991], [0.558, 7.097, 20.966], [6.852, 2.218, 12.932], [5.671, 5.421, 18.335], [2.229, 4.029, 16.646], [0.559, 8.533, 22.492], [7.558, 5.727, 22.432], [4.031, 4.236, 18.474], [2.308, 4.434, 22.064], [7.557, 1.849, 20.966], [0.46, 6.864, 18.672], [5.262, 4.537, 16.326], [0.559, 1.848, 20.964], [5.808, 2.968, 20.67], [5.89, 8.822, 13.198], [9.263, 6.774, 16.534], [7.658, 2.721, 15.224], [5.811, 0.442, 20.483], [9.308, 4.434, 22.064], [0.556, 0.474, 22.436], [2.3, 9.287, 16.809], [10.487, 2.466, 13.202], [5.815, 9.367, 16.87], [4.788, 0.72, 12.947], [4.769, 3.017, 11.678], [0.602, 1.571, 18.898], [10.434, 8.485, 14.866], [9.293, 9.506, 16.727], [8.593, 2.715, 13.617], [4.822, 5.746, 14.581], [3.99, 2.636, 16.586], [6.747, 6.635, 14.584], [8.906, 4.57, 14.024], [4.054, 9.562, 18.658], [4.347, 9.761, 14.114]]}, "run_times": ["melt and quench of 2 cells with the learned potential PET-MAD, 64 runs (158 atoms): 1,996 to 6,061 s each on 4 vCPUs (AMD EPYC, Intel Xeon).", "r²SCAN relaxation, 128 runs (158 atoms): 222 to 3,724 s each on 16 vCPUs (AMD EPYC, Intel Xeon).", "HSE06 single point, 4 runs (158 atoms): 370 to 707 s each on 16 vCPUs (AMD EPYC, Intel Xeon)."]}